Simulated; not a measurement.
{"formula": "SiO2", "space_group": "P3_221", "property": "point defect", "of": {"defect": "B on Si's site"}, "method": {"name": "r²SCAN supercell at one k-point, searched from several starting structures in PBEsol, corrected for its size, and set against HSE06's band edges, with the energies of the states that are stable or nearly so from a larger supercell of 162 atoms", "program": "VASP 6.6.1, with our DFT code for the band edges and the permittivity, and pydefect 0.10.1 for the correction", "known_error": "Twenty-four acceptors' levels were 0.26 eV from measured ones on average, and mostly too deep, and localised holes were up to 0.8 eV too deep; formation energies were 0.5 eV off for Schottky and Frenkel pairs, nearly all in halides, and a like calculation of neutral oxygen vacancies was 0.8 eV off; those tests had no larger supercell, with which 21 acceptors' error fell from 0.22 to 0.16 eV."}, "notes": ["Charges from +3 to −1 were calculated, in a supercell of 72 atoms whose images lie 9.8 Å apart. There, at one mean-value k-point, away from Γ, VASP relaxed 25 defect structures with PBEsol, and then, with r²SCAN, the best at each charge that the defect held. A relaxation stops, often at its first step in the second functional, once it is predicted to gain under 4 meV more in the first or 8 meV in the second, and that gain is counted. One that runs out of steps may have up to 50 meV left. The size correction (after Kumagai and Oba) uses a static permittivity of 4.4 to 4.6 by axis.", "The remaining notes are on the crystal's structure and ground state.", "The gap in r²SCAN is typically 20 to 30% too narrow, by our tests."], "caution": "Some of these results are doubtful; see the notes after them.", "structure": {"cell": {"a": 4.923, "c": 5.418}, "sites": [["Si", "3a", 0.4693, 0, "2/3"], ["O", "6c", 0.1448, 0.7315, 0.5483]], "relaxed_in": "r²SCAN", "starting_structure": "a measured one from the Crystallography Open Database"}, "values": {"host_band_gap_eV": 7.78, "stable_charges": [0, -1], "further_charges_may_be_stable": true, "transition_levels": [{"charges": "0/-1", "above_valence_band_eV": 2.92, "below_conduction_band_eV": 4.86, "kind": "hole localised at the defect"}], "formation_energy_with_fermi_level_at_valence_band_top_eV": {"+2": 1.9, "0": 1.67, "-1": 4.59}, "formation_energy_with_fermi_level_in_mid_gap_eV": 0.7, "growth_for_these_energies": {"favours_the_defect": "most", "chemical_potentials_from_elements_at_0_K_eV": {"B": -4.71, "Si": -6.86}, "in_equilibrium_with": ["O₂ gas at 1000 K and 1 bar", "solid B₂O₃ from the Materials Project"]}, "unpaired_electrons": {"0": 1, "-1": 0}, "capture_of_a_carrier": {"charge_before": 0, "captures": "electron", "zero_phonon_line_eV": 4.86, "relaxation_energy_eV": 1.53, "mean_phonon_energy_meV": 103, "huang_rhys_factor": 14.9, "classical_barrier_to_nonradiative_capture_eV": 1.8, "emission_peak_if_radiative_eV": 3.32, "emission_width_at_300_K_eV": 0.95}}, "ground_state": {"method": "r²SCAN", "program": "our DFT code", "energy_above_hull_meV_per_atom": 0, "magnetic_order": "none"}, "notes_on_the_results": {"notes": ["Aligned by the mean electrostatic potential, HSE06's valence-band top lies 0.88 eV below r²SCAN's, and its conduction-band bottom 0.30 eV above r²SCAN's, whose gap is 6.60 eV with the supercell's settings. Unless it is said below, a deep level stays put while those edges move, so its depth changes by that edge's shift.", "With r²SCAN, VASP also relaxed the states that are stable or nearly so in a larger supercell, of 162 atoms whose images lie 13.8 Å apart, and corrected them likewise. That changed their energies by +0.62 eV at +2, −0.06 eV at 0 with the hole trapped and −0.03 eV at −1. The results include those changes, while the structures, the relaxation that follows a capture and any other state's energy are the first cell's. Counting from the valence-band top, the first cell alone gave (+2/0) unsettled at 0.23 eV; (0/−1) at 2.89 eV.", "At the level (0/−1) the hole is localised on a single O (one with 1 B and 1 Si neighbours). Its energy is taken from the orbital that it empties, in the distorted cell with that orbital filled, since r²SCAN would spread it out, and moves with the valence-band top from r²SCAN to HSE06. It isn't known whether the defect can turn positive, since no starting structure put a second hole into the first one's distortion.", "At a charge of −1, it has 4 O at 1.46 Å, where Si had 4 O at 1.61 Å. At a charge of 0 the defect has the localised hole. 76% of its orbital is on one O, with 14% on another O nearby. The first O's bond to B, of 1.46 Å, lengthens by 0.18 Å, and its bond to Si, of 1.58 Å, lengthens by 0.11 Å.", "At a charge of 0 the defect can capture an electron from the conduction-band bottom, which frees 4.86 eV. The atoms then move, by 1.6 amu^½ Å in mass-weighted distance, and give 1.53 eV to phonons, so the emission peaks at 3.32 eV. Of that relaxation, 0.40 eV is the correction for the cell's size, mostly for the ions' polarisation beyond it. The motion and its forces are only those within the cell. By the forces that set off that motion, the phonons' mean energy is 103 meV, and so the Huang–Rhys factor is 15. That makes the band 0.93 eV wide at half its height in the cold, and 0.95 eV at 300 K. The two states' parabolas cross 1.8 eV up, which is the classical barrier to capture without light. Any error in HSE06's gap passes into these energies. Stiff modes rule the phonons' mean energy, so the Huang–Rhys factor is a lower bound. In our tests in GaN, this method's emission peaks were 0.15 to 0.9 eV too low.", "These further numbers aren't settled. A state at a charge of +1 isn't counted, since this method can't put a further, loosely held hole on the same footing as the trapped first one. If it is counted, then by r²SCAN's own states, at +3, +2, +1, 0 and −1, without the trapped one, (+1/0) lies 0.77 eV above the valence-band top.", "By this method a hole also traps itself in the perfect crystal, by 0.68 eV, so no more than the rest of its depth binds it to the defect.", "O₂ is taken as no richer than at 1000 K and 1 bar, and all else is at 0 K. With the Fermi level less than 3.19 eV below the conduction-band bottom its energy is below zero, so it would form until it had pushed the Fermi level back.", "At a charge of +2 the larger supercell changed the energy by far more than is usual, so the two cells may have relaxed to different structures, and the energies and levels there are less sure. Only the nearest neighbours are listed, so longer bonds may be left out. HSE06 often makes so wide a gap too narrow, by a few tenths of an eV or, in the widest, by over 2 eV, so levels may lie further from one edge or both than is given, and one just inside the true gap may be missed. The edges' error also passes into the formation energies of charged states, and of those with a shallow or localised carrier."]}, "run_times": {"this_property": ["Our DFT code, r²SCAN single point (9 atoms, 5×5×5 k-mesh): 3 s on 4 vCPUs (AMD EPYC).", "Our DFT code, HSE06 single point with band energies (9 atoms, 4×4×4 k-mesh, bands at 3 k-points): 11 s on 16 vCPUs (AMD EPYC).", "Our DFT code, r²SCAN single point with band energies (9 atoms, 180 k-points, bands at 4 k-points): 4 s on 4 vCPUs (AMD EPYC).", "Our DFT code, r²SCAN DFPT Γ-point phonons, permittivity and Born charges with their ground state (9 atoms, 5×5×5 k-mesh, 5×5×5 k-mesh for the density and further k-points of its own for the field's response): 11 s on 16 vCPUs (AMD EPYC).", "pydefect, finite-size charge corrections, 38 runs: 2 to 3 s each on 4 vCPUs, summing to 86 s.", "Its runs, timed or not, include those on the perfect crystal, and any on an element, but not those behind its hull of competing phases."]}}